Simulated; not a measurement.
{"material": "amorphous Si₅₀B₂₂Na₁₈Al₁₀ oxide", "nominal_atomic_percent": {"Al": 3.89, "B": 8.56, "Na": 7.0, "O": 61.09, "Si": 19.46}, "how_its_cells_were_made": "The learned potential PET-MAD-S 1.6 cooled 6 melts of about 103 atoms (starting temperature 4100 to 4500 K) at 110 to 120 K/ps, with its pressure corrected to DFT's, to 45% of their starting temperature, and then to 300 K in a few ps. VASP, in r²SCAN+rVV10 without spin, then relaxed each glass's atoms and volume at 0 K. Springs kept the hot anions from pairing. So fast a quench leaves more disorder than a real glass has, and the composition may really crystallise or unmix.", "caution": "Some of these results are doubtful; see the notes after them.", "cell": "Number 4 of 6. One cell's values scatter about the glass's.", "atoms_in_the_cell": {"Al": 4, "B": 9, "Na": 7, "O": 63, "Si": 20}, "structure": {"method": "A learned potential's quench, last relaxed in r²SCAN+rVV10 by our DFT code.", "cubic_cell_side_angstrom": 11.677, "positions_angstrom": {"Al": [[7.46, 6.35, 6.58], [10.52, 10.56, 3.61], [7.78, 6.43, 3.72], [2.0, 1.68, 8.04]], "B": [[11.36, 7.8, 4.38], [1.33, 11.16, 2.58], [5.11, 6.97, 3.66], [5.01, 5.95, 7.77], [4.2, 5.83, 10.01], [4.81, 8.61, 0.39], [2.83, 2.67, 0.93], [0.22, 9.48, 6.04], [1.62, 8.22, 10.08]], "Na": [[4.08, 8.79, 8.61], [2.35, 6.85, 4.31], [0.42, 7.35, 7.65], [9.04, 9.12, 6.13], [10.94, 5.12, 4.14], [3.17, 3.62, 6.19], [0.35, 10.72, 8.82]], "O": [[1.29, 3.21, 7.54], [6.06, 6.13, 3.53], [8.73, 6.5, 7.76], [10.84, 3.96, 1.48], [11.25, 9.21, 4.7], [1.81, 1.34, 9.71], [6.12, 0.27, 8.03], [5.35, 2.72, 5.61], [0.88, 4.31, 9.88], [6.61, 3.1, 3.43], [3.17, 5.39, 10.75], [8.77, 5.14, 0.42], [4.19, 0.17, 9.8], [1.01, 5.53, 0.49], [1.48, 2.92, 0.71], [2.43, 0.32, 2.53], [8.66, 4.88, 3.63], [3.78, 10.76, 7.37], [3.49, 1.8, 0.11], [11.12, 9.45, 7.08], [4.64, 1.27, 3.49], [5.5, 7.59, 1.03], [8.02, 7.26, 5.24], [5.21, 8.52, 10.7], [1.4, 0.29, 7.17], [10.97, 5.05, 7.95], [7.69, 7.25, 11.04], [9.36, 11.33, 4.67], [2.24, 11.13, 11.42], [5.93, 6.82, 7.37], [9.96, 6.28, 10.05], [8.35, 1.47, 9.21], [1.8, 8.5, 11.43], [3.74, 1.68, 7.7], [8.29, 7.46, 2.44], [10.83, 7.37, 3.18], [1.19, 6.9, 9.82], [3.44, 3.33, 1.97], [0.28, 7.0, 5.24], [3.92, 9.44, 0.92], [7.2, 4.69, 6.09], [1.6, 9.67, 5.97], [8.75, 4.15, 9.07], [4.89, 4.64, 7.33], [1.23, 4.43, 2.89], [3.38, 4.88, 4.33], [10.06, 7.55, 0.61], [0.23, 11.51, 3.27], [9.86, 9.65, 2.32], [4.03, 6.3, 8.72], [6.9, 0.74, 4.6], [8.95, 2.34, 4.45], [10.79, 2.57, 8.87], [4.22, 7.82, 3.85], [1.44, 9.95, 1.9], [9.55, 2.75, 11.17], [8.57, 2.89, 1.88], [1.82, 9.03, 9.07], [6.67, 2.78, 7.81], [3.01, 11.68, 5.07], [2.41, 2.43, 4.2], [8.36, 0.95, 6.7], [5.48, 5.86, 10.55]], "Si": [[9.13, 6.57, 11.42], [4.5, 0.35, 8.21], [2.36, 9.77, 0.58], [9.73, 8.07, 2.13], [2.93, 0.73, 10.69], [6.11, 7.19, 11.22], [0.73, 4.2, 1.36], [3.09, 1.0, 3.83], [9.41, 3.69, 0.79], [6.08, 3.73, 6.66], [5.86, 1.95, 4.26], [8.45, 0.9, 5.07], [7.36, 1.34, 7.92], [8.2, 3.36, 3.39], [9.33, 2.71, 9.58], [2.72, 3.84, 3.37], [2.44, 11.0, 6.41], [0.16, 3.78, 8.53], [1.54, 5.56, 10.64], [9.55, 5.51, 8.67]]}}, "density": {"method": "The volume that VASP's r²SCAN+rVV10 gave after the learned potential's quench.", "known_error": "It was 4% from the measured density (root mean square) in 45 oxide glasses and dense films.", "g_per_cm3": 2.02}, "thermal_conductivity": {"method": "Calculated by the harmonic theory of Allen and Feldman, in r²SCAN+rVV10 without spin, by our plane-wave PAW DFT code. That relaxed the cell's atoms again at its volume, to 0.003 eV/Å, and found its force constants by perturbation theory, at 500 eV and Γ. They were interpolated to 4×4×4 wavevectors, with the long-ranged forces of the Born charges. A mode's diffusivity sums its couplings to the others by the heat flux, and we gave that sum's delta function a Gaussian's standard deviation of 1.4 meV, which is four spacings of the lower half of the modes. The modes have Bose–Einstein statistics, and the structure is frozen at every temperature. Anharmonicity, the long free paths of sound waves, any electrons' heat and a film's interfaces are left out.", "known_error": "It usually reads low, and it failed its check on films. For about 55 bulk oxide glasses at room temperature, it gave a median 0.8 of the measured value, and 0.65 to 1.1 for eight in ten. About a quarter of those were measured as diffusivities, which we multiplied by our own heat capacities. For 19 oxide and nitride films the median was 0.8 too, but that range was 0.5 to 1.6, and it predicted the changes between one laboratory's films no better than assuming none. In–Zn and In–Ga–Zn oxides read 0.45 to 0.75, and no oxide of Hf or Zr could be checked. Other temperatures are nearly unchecked, and the cold values can be much lower still, as Si₃N₄'s was at 100 K.", "at_300_k_w_per_m_k": 0.649, "along_x_y_and_z_at_300_k_w_per_m_k": [0.724, 0.528, 0.695], "by_temperature_w_per_m_k": {"100 K": 0.337, "150 K": 0.456, "200 K": 0.54, "250 K": 0.602, "300 K": 0.649, "400 K": 0.715, "500 K": 0.756, "600 K": 0.783}}, "dielectric_response": {"method": "Perturbation theory in r²SCAN+rVV10 by our DFT code, on a shifted 2×2×2 mesh, with the ions' part from the harmonic modes at Γ. One soft mode can dominate that part in a cell.", "known_error": "These weren't themselves checked against measurements. In 356 oxide cells both constants were a median 2% above those of a method in VASP, whose static constant erred by about 25% against measured oxides. That one was 1.6 to 1.8 times too high for five of nine films with much La or Zr, and only 0.4 to 0.6 of the four highest measured constants, those of Nb₂O₅, SrTa₂O₆, LaLuO₃ and a bismuth borate.", "electronic_dielectric_constant": 2.04, "static_dielectric_constant": 4.31, "mean_born_charges_e": {"Al": 2.5, "B": 1.93, "Na": 1.06, "O": -1.52, "Si": 3.04}}, "notes_on_the_results": {"caution": ["In this cell, as last relaxed in r²SCAN+rVV10 by our DFT code, boron has only two neighbours within 2 Å at 1 of 9 sites. The learned potential's fast quench often leaves such atoms, which a real glass needn't have. In r²SCAN+rVV10, cells with them typically have a harmonic mode at 1,800 to 2,100 cm⁻¹, which cells without them lack."]}, "run_times": ["r²SCAN+rVV10 relaxation, perturbation theory with a field and Allen–Feldman sums in our DFT code (103 atoms): 550 s on 16 vCPUs (AMD EPYC)."]}